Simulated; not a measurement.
{"formula": "Ba2Sr2Fe4O11", "space_group": "Cmmm", "property": "lattice thermal conductivity", "of": {"temperature_K": 600}, "method": {"name": "the phonons' Boltzmann equation with three-phonon, four-phonon and isotope scattering but none by electrons or spins, and wave-like tunnelling between branches, on forces from r²SCAN+U", "program": "The DFT code, phono3py 4.13 and FourPhonon 1.3, with our own scripts for the force constants", "known_error": "In our test on six metals, against the lattice's part in published calculations that have the electrons' scattering, three came within 15% and three were about 2 to 4 times too high, and four carbides and nitrides that we checked for their high values were 4 to 9 times too high."}, "notes": ["Ba and Sr are ordered here on sites with like surroundings, over which a real sample may mix them at random. The conductivity is the ordered model's. Scattering by disorder is left out, so the disordered alloy's may be several times lower, above all where it mixes unlike masses.", "The conductivity is a mean over directions, for the perfect lattice as it is at 0 K, whether or not that survives to this temperature.", "The force constants were fitted to the forces in 38 randomly displaced supercells, without the long-range forces of Born charges, which need a gap.", "The forces are those of the antiferromagnetic state that was calculated, at 0 K. Heat that the spins carry is left out, and so is their scattering of phonons. That scattering would lower the lattice's part, above all where the spins are disordered.", "The strongest bonds set the cubic forces' share, which says little of a loosely held atom.", "The carriers' medians are weighted by the heat that each mode carries, and that of the free path needn't be the product of the other two. These medians follow whichever modes still carry the heat, so more scattering can raise them.", "Branches are counted from the lowest at each wavevector.", "The phonons' mesh has 390 wavevectors, and a listed mode's share of the heat is that of all its equivalent wavevectors together. The modes nearest Γ also stand for the longer waves that the mesh misses, so their shares, and those of the lowest frequencies, depend on the mesh.", "Tunnelling between branches is in the conductivity, and is left out of the shares of the heat and of the medians.", "An element's sites are numbered in the order in which the structure lists them.", "The heat capacity and the diffusivity too are the vibrations' alone.", "The supercells' electrons are smeared by 0.2 eV, which weakens any anomaly that comes from the Fermi surface.", "Wavevectors q are in the reciprocal axes of the conventional cell. After ≡ comes the shortest equivalent one.", "The remaining notes are on the crystal's structure and ground state.", "r²SCAN+U can choose the wrong magnetic order, or give one to a crystal that really has none."], "caution": "Some of these results are doubtful; see the notes after them.", "structure": {"cell": {"a": 7.928, "b": 15.663, "c": 3.902}, "sites": [["Ba", "4e", 0.25, 0.25, 0], ["Sr", "4g", 0.2653, 0, 0], ["Fe", "4j", 0, 0.1295, 0.5], ["Fe", "4j", 0, 0.3776, 0.5], ["O", "2c", 0.5, 0, 0.5], ["O", "4i", 0, 0.1066, 0], ["O", "4i", 0, 0.3788, 0], ["O", "4j", 0, 0.2522, 0.5], ["O", "8q", 0.236, 0.1142, 0.5]], "relaxed_in": "r²SCAN+U (U = 2.5 eV on Fe)", "starting_structure": "a guess, made by putting other elements into another crystal's structure, and relaxing or resizing it with learned potentials"}, "values": {"conductivity_W_per_m_K": 2.2, "conductivity_by_axis_W_per_m_K": {"a": 2.0, "b": 1.9, "c": 2.6}, "isotopically_pure_conductivity_W_per_m_K": 2.2, "conductivity_in_100_nm_grains_W_per_m_K": 1.9, "conductivity_by_axis_within_one_100_nm_grain_W_per_m_K": {"a": 1.8, "b": 1.6, "c": 2.3}, "frequency_below_which_heat_is_carried_in_100_nm_grains_cm-1": {"50%": 77, "90%": 357}, "percent_of_heat_by_the_lowest_three_branches_in_100_nm_grains": 57, "lattice_thermal_diffusivity_mm2_per_s": 0.7, "isochoric_heat_capacity_MJ_per_m3_K": 3.1, "heat_carriers": {"median_free_path_nm": 10, "median_speed_km_per_s": 3.3, "median_lifetime_ps": 2.5, "percent_of_heat_capacity_that_carries_half_the_heat": 0.5}, "frequency_below_which_heat_is_carried_cm-1": {"50%": 62, "90%": 332}, "percent_of_heat_by_frequency_cm-1": {"0 to 50": 38, "50 to 100": 28, "100 to 150": 7, "150 to 200": 5, "200 to 250": 6, "250 to 300": 4, "300 to 350": 4, "350 to 400": 3, "400 to 450": 3, "over 450": 3}, "percent_of_heat_by_branch": {"1": 18, "2": 30, "3": 17, "4": 2, "5": 2, "6": 1, "7 to 57": 31}, "modes_that_carry_the_most_heat": [{"branch": 3, "at": "q = (0, 1/3, 0)", "equivalent_wavevectors": 2, "frequency_cm-1": 43, "speed_km_per_s": 5.8, "lifetime_ps": 12, "percent_of_heat": 4.5}, {"branch": 2, "at": "q = (1/5, 0, 0)", "equivalent_wavevectors": 2, "frequency_cm-1": 36, "speed_km_per_s": 4.2, "lifetime_ps": 18, "percent_of_heat": 4.2}, {"branch": 2, "at": "q = (0, 0, 1/13)", "equivalent_wavevectors": 2, "frequency_cm-1": 29, "speed_km_per_s": 4.2, "lifetime_ps": 25, "percent_of_heat": 4.2}, {"branch": 3, "at": "q = (0, 1/3, 1/13)", "equivalent_wavevectors": 4, "frequency_cm-1": 60, "speed_km_per_s": 5.7, "lifetime_ps": 5.2, "percent_of_heat": 3.0}, {"branch": 2, "at": "q = (1/5, 1/3, 0)", "equivalent_wavevectors": 4, "frequency_cm-1": 45, "speed_km_per_s": 3.9, "lifetime_ps": 9.6, "percent_of_heat": 2.9}, {"branch": 2, "at": "q = (0, 1/3, 1/13)", "equivalent_wavevectors": 4, "frequency_cm-1": 38, "speed_km_per_s": 3.8, "lifetime_ps": 9.1, "percent_of_heat": 2.4}, {"branch": 2, "at": "q = (0, 1/3, 0)", "equivalent_wavevectors": 2, "frequency_cm-1": 27, "speed_km_per_s": 3.7, "lifetime_ps": 16, "percent_of_heat": 2.4}, {"branch": 3, "at": "q = (0, 0, 1/13)", "equivalent_wavevectors": 2, "frequency_cm-1": 41, "speed_km_per_s": 6.1, "lifetime_ps": 6.6, "percent_of_heat": 2.3}], "heat_capacity_weighted_anharmonic_linewidth_percent_of_frequency": 7.3, "cubic_forces_at_classical_thermal_displacements_percent_of_harmonic": 24, "four_phonon_percent_of_heat_carrying_phonons_scattering": 12, "tunnelling_percent_of_conductivity": 34}, "ground_state": {"method": "r²SCAN+U", "program": "dft", "energy_above_hull_meV_per_atom": 12, "magnetic_order": "antiferromagnetic"}, "notes_on_the_results": {"notes": ["In r²SCAN+U the crystal has no gap, or one of under 0.1 eV. Heat that electrons carry, which is most of a good metal's, is left out, and so is their scattering of phonons. In our test, InAs, InSb and black phosphorus, whose calculated gaps are under 0.1 eV, came within 13% of their measured conductivities. Cu, TiC and θ-TaN came within 15% of the lattice's part in published calculations that have that scattering, but W was 4 times as high. Al was about 2 to 3.5 times as high as published even without it. TiN, HfN, TaC and NbC, which were checked for their high values, were 4 to 9 times as high as published lattice parts.", "The conductivity would be 11% higher without four-phonon scattering, and unchanged in the relaxation-time approximation.", "Our own correction for the longest sound waves, which phono3py's mesh samples poorly, gives 11% of the conductivity.", "The grains' walls are taken to scatter every phonon. The conductivity in grains includes 0.73 W/(m K) of tunnelling, which was calculated again with the walls' scattering added to the modes' widths. The values by axis within one grain include tunnelling.", "Tunnelling isn't calculated again for the mean values without four-phonon scattering and with one isotope of each element, but is held at 0.73 W/(m K).", "By the fitted force constants, the lowest optical mode at Γ is 92 cm⁻¹, moving the atoms mostly along b, with 89% of its kinetic energy on Ba; and the lowest mode of the waves that double the cell, at the zone-boundary point q = (1, 0, 0) ≡ (0, 1, 0), is 65 cm⁻¹, moving the atoms mostly along a, with 63% of its kinetic energy on Ba, 23% on Fe (13% on Fe2) and 12% on O. A mode can be low because its atoms are heavy, so these shares needn't show which atom is held most loosely.", "At 600 K its phonons are strongly damped. Heat then also shifts their frequencies, which is left out, and can change the value by a third or more.", "A separate calculation of its harmonic spectrum, by frozen waves, found no imaginary mode at its own wavevectors.", "The remaining notes are on the crystal's structure and ground state.", "The crystal comes out as a metal with its U, which suits insulators: a U favours moments, and an order of charges or orbitals that would open a gap can be missed."]}, "run_times": {"this_property": ["Drawing of randomly displaced supercells: 3 s on 4 vCPUs (AMD EPYC).", "r²SCAN+U single point, 42 runs (spin-polarised): from 3.9 min (114 atoms, 18 k-points) to 24 min (190 atoms, 18 k-points) on 16 vCPUs, summing to 6.7 h.", "phono3py and FourPhonon, phonon Boltzmann transport with three-phonon scattering and randomly sampled four-phonon processes, after a fit of force constants to given forces (19 atoms, 390 three-phonon q-points): 3.6 min on 16 vCPUs (Intel Xeon).", "Together these used 108 vCPU-hours."]}}